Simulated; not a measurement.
{"formula": "Cd3Te2Se", "space_group": "Cc", "property": "surface energy and band edges", "of": {"face": "(0 1 0)", "termination": "Cd2TeSe, with Cd at 2.16 Å beneath it as cut"}, "method": {"name": "r²SCAN+rVV10 on a slab, with HSE06 for the band edges that are marked so", "program": "dft", "known_error": "In our tests on ten faces, ionisation energies were on average 0.4 eV off in HSE06 and 0.8 in r²SCAN, and up to 1.1 and 1.7 too low (MgO), and seven faces' affinities 0.3 and 0.4 eV off on average, and up to 0.9 and 1.2; the surface energy is untested."}, "notes": ["The cut breaks 3.5 Cd–Se (2.66 Å) and 3.5 Cd–Te (2.81 Å) bonds per nm², for the two new faces together.", "The slab is bare and stoichiometric. A learned potential (PET-OMat) chose its cut and starting positions, from which r²SCAN+rVV10 relaxed it, with its middle held. A reconstruction may have been missed.", "The remaining notes are on the crystal's structure and ground state.", "Without spin–orbit coupling, a narrow gap in r²SCAN+rVV10 of a compound of Sb, Te, Hg or Tl can be too wide as well as too narrow.", "With spin–orbit coupling a gap in r²SCAN+rVV10 is usually too narrow, so it needn't be nearer the real one than the gap without."], "structure": {"cell": {"a": 7.808, "b": 13.531, "c": 7.801, "beta": 109.37}, "sites": [["Cd", "4a", 0, 0.0756, 0], ["Cd", "4a", 0.0038, 0.2404, 0.5182], ["Cd", "4a", 0.0236, 0.4164, 0.0196], ["Te", "4a", 0.3831, 0.0846, 0.1373], ["Te", "4a", 0.3844, 0.2533, 0.6368], ["Se", "4a", 0.3839, 0.42, 0.138]], "relaxed_in": "r²SCAN+rVV10", "starting_structure": "a calculated one from the Alexandria database", "slab": {"atoms": 36, "thickness_A": 20.3, "surface_cell": {"a": 7.8, "b": 7.81, "gamma": 109.4}}}, "values": {"surface_energy_J_per_m2": 0.41, "ionisation_energy_eV": 5.63, "electron_affinity_eV": 4.58, "ionisation_energy_hse06_eV": 5.86, "electron_affinity_hse06_eV": 4.39, "gap_at_face_eV": 1.05, "tensile_surface_stress_averaged_over_directions_N_per_m": 0.2, "outer_atoms_move_out_from_slab_middle_A": {"Te": 0.28, "Cd": -0.57, "Se": 0.15}}, "ground_state": {"method": "r²SCAN+rVV10", "program": "dft", "energy_above_hull_meV_per_atom": 7, "magnetic_order": "none"}, "notes_on_the_results": {"notes": ["The values leave out spin–orbit coupling, which takes the crystal's gap from 1.05 to 0.84 eV, and can move both band edges.", "Another cut of this face gives 0.39 J/m², as the mean of its two sides."]}, "run_times": {"this_property": ["The learned potential PET-OMat, first guess at the structure, which DFT may not use (12 atoms): 7 s on 4 vCPUs (Intel Xeon).", "The learned potential PET-OMat, screening and relaxations of candidate slabs, 3 runs (at most 128 atoms): from 69 s (1 face) to 6.7 min (15 faces) on 16 vCPUs, summing to 9.7 min.", "r²SCAN+rVV10 single point, 6 runs: from 31 s (24 atoms, 4 k-points, cell with vacuum) to 4.0 min (24 atoms, 24 k-points) on 4 vCPUs, summing to 9.8 min.", "r²SCAN+rVV10 single point, 12 runs: from 23 s (60 atoms, 1 k-point, cell with vacuum) to 3.8 min (72 atoms, 6 k-points, cell with vacuum) on 16 vCPUs, summing to 18 min.", "r²SCAN+rVV10 single point, 2 runs: 9 s (24 atoms, 252 k-points) and 13 s (72 atoms, 28 k-points, cell with vacuum) on one H100 GPU.", "r²SCAN+rVV10 single point, 3 runs: from 22 s (12 atoms, 36 k-points) to 60 s (24 atoms, 9 k-points, cell with vacuum) on 4 vCPUs, summing to 1.8 min.", "r²SCAN+rVV10 single point (24 atoms, 9 k-points, cell with vacuum): 15 s on 16 vCPUs (AMD EPYC).", "r²SCAN+rVV10 relaxation in a fixed cell (24 atoms, 9 k-points, cell with vacuum, 4 steps): 5 s on one H100 GPU.", "r²SCAN+rVV10 relaxation in a fixed cell (24 atoms, 9 k-points, cell with vacuum, 5 steps): 2.8 min on 4 vCPUs (Intel Xeon Platinum 8488C).", "r²SCAN+rVV10 relaxation in a fixed cell (36 atoms, 9 k-points, cell with vacuum, 5 steps): 5 s on one H100 GPU.", "r²SCAN+rVV10 relaxation in a fixed cell, 6 runs (cell with vacuum): from 59 s (24 atoms, 9 k-points, 6 steps) to 4.0 min (96 atoms, 4 k-points, 5 steps) on 16 vCPUs (Intel Xeon), summing to 13 min.", "r²SCAN+rVV10 single point with band energies, 3 runs (cell with vacuum): from 86 s (36 atoms, 9 k-points, bands at 20 k-points) to 11 min (96 atoms, 4 k-points, bands at 12 k-points) on 16 vCPUs (Intel Xeon), summing to 15 min.", "r²SCAN+rVV10 single point with band energies, 2 runs (12 atoms, bands at 1 k-point): 28 s (3×3×3 k-mesh) and 36 s (36 k-points) on 4 vCPUs (Intel Xeon).", "HSE06 single point (12 atoms, 36 k-points): 39 s on 16 vCPUs (AMD EPYC).", "HSE06 single point, 4 runs (cell with vacuum): from 80 s (24 atoms, 4 k-points) to 2.5 min (24 atoms, 9 k-points) on 16 vCPUs (Intel Xeon), summing to 6.7 min.", "Together these used 18 vCPU-hours and 32 s of an H100.", "These runs were for 5 cuts of its faces together."]}}